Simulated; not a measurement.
{"formula": "Cu3SbSe3", "space_group": "Pnma", "property": "vacancy", "of": {"defect": "Se vacancy", "charge": 0}, "method": {"name": "r²SCAN supercell, relaxed in a fixed cell", "program": "dft", "known_error": "In 25 pure metals the vacancy's energy was 0.3 eV from the measured one on average and up to 1.1 eV off, and five vacancies other than O's in compounds with a gap were 0.2 to 1.1 eV too low; no alloy or metallic compound was checked, and of magnetic compounds only two oxides, whose O vacancies were 0.3 and 0.9 eV too high."}, "notes": ["Only the neutral defect was calculated, though in a crystal with a gap a charged one may cost less.", "An element's sites are numbered in the order in which the structure lists them.", "The values leave out spin–orbit coupling.", "The remaining notes are on the crystal's structure and ground state.", "r²SCAN puts Cu's and Ag's filled d levels too high, so such a compound's gap is typically 0.6 to 1.1 eV too narrow, and can close."], "values": {"formation_energy_with_its_atom_put_in_its_element_eV": null, "element_as": null, "change_of_net_moment_muB": null}, "structure": {"cell": {"a": 8.017, "b": 10.604, "c": 6.829}, "sites": [["Cu", "4c", 0.209, 0.25, 0.0532], ["Cu", "8d", 0.1034, 0.0508, 0.2269], ["Sb", "4c", 0.2472, 0.25, 0.6165], ["Se", "4c", 0.0089, 0.25, 0.3555], ["Se", "8d", 0.1576, 0.0598, 0.8449]], "relaxed_in": "r²SCAN", "starting_structure": "a measured one from the Crystallography Open Database"}, "ground_state": {"method": "r²SCAN", "program": "dft", "energy_above_hull_meV_per_atom": 31, "magnetic_order": "none"}, "notes_on_the_results": {"notes": ["Its energy isn't settled. Of the 59 atoms over 5.1 Å away, it moves 2 by more than the 0.5 Å that is allowed. The largest such move is Cu's 0.95 Å, so the supercell may be too small for it, or the crystal unstable. In a supercell of 84 atoms that repeats every 10.5 Å, the calculation gave 1.68 eV for the vacancy on Se2, against trigonal Se (space group P3_121). A lone vacancy's energy in this crystal may be very different, so nothing here counts as a value. A learned potential (PET-OMat) gave DFT its first guess."]}, "run_times": {"this_property": ["The learned potential PET-OMat, relaxations of a supercell with a vacancy (83 atoms, 2 defect positions): 2.4 min on 16 vCPUs (AMD EPYC).", "r²SCAN relaxation in a fixed cell, 7 runs (8 k-points): from 1.9 min (83 atoms, 7 steps) to 4.0 min (83 atoms, 11 steps) on 16 vCPUs (AMD EPYC), summing to 21 min.", "r²SCAN single point, 17 runs: from 19 s (28 atoms, 72 k-points) to 2.9 min (83 atoms, 8 k-points, spin-polarised) on 16 vCPUs (AMD EPYC), summing to 34 min.", "r²SCAN single point (28 atoms, 24 k-points): 39 s on 4 vCPUs (AMD EPYC).", "Together these used 15 vCPU-hours.", "Its runs, timed or not, include those on the perfect crystal, but not any shared ones behind its element's energy."]}}